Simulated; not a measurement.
{"formula": "SmYO2Br2", "space_group": "P4mm", "property": "band gap", "method": {"name": "HSE06, without phonons or spin–orbit coupling", "program": "our DFT code", "known_error": "In our tests on crystals other than halides to which it gave 4 to 6 eV, HSE06 missed 14 measured band gaps by 0.4 eV on average, nearly always too narrow, and 28 edges of absorption by as much, either way."}, "notes": ["Real 4f levels can lie within the gap, and absorb light below it.", "The remaining notes are on the crystal's structure and ground state.", "Sm is calculated as trivalent, with its 4f electrons held in the core, so their moment and levels are left out. Its PAW file is pslibrary's, regenerated with an added f projector that was set by agreement with VASP.", "Sm's empty 4f level may really lie below the conduction band, and narrow the gap."], "values": {"band_gap_eV": 5.56, "gap_type": "direct", "valence_top_at": "Γ", "conduction_bottom_at": "Γ", "least_direct_gap_eV": 5.56}, "structure": {"cell": {"a": 3.883, "c": 8.111}, "sites": [["Sm", "1a", 0, 0, 0], ["Y", "1b", 0.5, 0.5, 0.2835], ["O", "2c", 0.5, 0, 0.1481], ["Br", "1a", 0, 0, 0.4841], ["Br", "1b", 0.5, 0.5, 0.804]], "relaxed_in": "r²SCAN+rVV10", "starting_structure": "a calculated one from the Open Quantum Materials Database"}, "ground_state": {"method": "r²SCAN+rVV10", "program": "our DFT code", "energy_above_hull_meV_per_atom": 4, "band_gap_eV": 4.83, "magnetic_order_without_4f_moments": "none"}, "run_times": {"this_property": ["Our DFT code, HSE06 single point with band energies (6 atoms, 75 k-points, bands at 4 k-points): 20 s on 16 vCPUs (AMD EPYC)."]}}